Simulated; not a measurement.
{"formula": "BaIn2Te4", "space_group": "P4/nbm", "property": "dielectric response", "method": {"name": "r²SCAN perturbation theory for the field, and r²SCAN+rVV10 finite displacements for the vibrations, at 0 K", "program": "dft", "known_error": "In our tests against measurements, in r²SCAN, electronic permittivities of main-group and closed-shell compounds were typically 4% too high (65 crystals), and static ones under 20 were 4% off (85, mostly measured at room temperature)."}, "notes": ["In our tests on crystals that have gaps under 1.5 eV and no Pb or Bi, the electronic permittivity was up to 40% off.", "The indices and the reflectance, at normal incidence, hold well below the gap and above the vibrations, and the polarisability is by Clausius and Mossotti's relation. A single permittivity is a mean over directions, and the single index and the reflectance follow from the mean electronic permittivity. The principal indices are listed lowest first, and the birefringence is their spread.", "Tensors have x along a and y in the plane of a and b, and a Born tensor is that of the atom at its site's listed position, with a row for each direction of the field. An element's sites are numbered in the structure's order.", "The listed frequencies are harmonic, at Γ and transverse, with each degenerate set given once. Stability away from Γ wasn't calculated.", "The values leave out spin–orbit coupling.", "The remaining notes are on the crystal's structure and ground state.", "The gap in r²SCAN+rVV10 is typically 20 to 30% too narrow, by our tests.", "With spin–orbit coupling a gap in r²SCAN+rVV10 is usually too narrow, so it needn't be nearer the real one than the gap without."], "caution": "Some of these results are doubtful; see the notes after them.", "values": {"static_permittivity": 11.3, "electronic_permittivity": 7.5, "ionic_permittivity": 3.84, "refractive_index": 2.74, "principal_refractive_indices": [2.59, 2.59, 3.011], "birefringence": 0.421, "reflectance_below_the_gap": 0.216, "electronic_polarisability_Å3_per_formula_unit": 42.8, "static_permittivity_tensor": [[10.2, 0, 0], [0, 10.2, 0], [0, 0, 13.6]], "electronic_permittivity_tensor": [[6.71, 0, 0], [0, 6.71, 0], [0, 0, 9.07]], "born_charges_e": [{"site": "Ba", "mean": 2.64, "tensor": [[3.01, 0, 0], [0, 3.01, 0], [0, 0, 1.9]]}, {"site": "In1", "mean": 2.57, "tensor": [[2.28, 0, 0], [0, 2.28, 0], [0, 0, 3.15]]}, {"site": "In2", "mean": 3.04, "tensor": [[2.36, 0, 0], [0, 2.36, 0], [0, 0, 4.41]]}, {"site": "Te", "mean": -2.06, "tensor": [[-1.91, 0.23, -0.26], [0.23, -1.91, 0.26], [-0.2, 0.2, -2.37]]}], "infrared_active_frequencies_cm-1": [52, 60, 64, 94, 98, 141, 148, 167, 195], "permittivity_that_each_adds": [0.05, 0.03, 0.25, 0.0, 1.5, 0.06, 1.27, 0.68, 0.0], "other_optical_frequencies_cm-1": [32, 42, 46, 52, 60, 75, 78, 82, 83, 86, 90, 111, 117, 133, 135, 144, 150, 180, 194], "highest_polar_longitudinal_frequency_cm-1": 195}, "structure": {"origin_choice": 2, "cell": {"a": 8.568, "c": 7.141}, "sites": [["Ba", "2a", 0.25, 0.25, 0], ["In", "2c", 0.75, 0.25, 0], ["In", "2d", 0.75, 0.25, 0.5], ["Te", "8m", 0.0703, 0.9297, 0.25]], "relaxed_in": "r²SCAN+rVV10", "starting_structure": "a guess, made by putting other elements into another crystal's structure, and relaxing or resizing it with learned potentials"}, "ground_state": {"method": "r²SCAN+rVV10", "program": "dft", "energy_above_hull_meV_per_atom": 0, "magnetic_order": "none"}, "notes_on_the_results": {"notes": ["The least direct gap is only 1.21 eV in r²SCAN+rVV10, whose gaps are usually too narrow, so the electronic permittivity and the figures that grow with it may be too large. In our tests r²SCAN's ε∞ was 7% above measurement in GaAs, but 29% in Cu₂O, whose band edge has d states.", "Of the 3.84 that the ions add to the mean permittivity, 1.50 comes from the vibration at 98 cm⁻¹ (kinetic energy 53% Ba and 46% Te), 1.27 from that at 148 cm⁻¹ (64% In and 35% Te) and 0.68 from that at 167 cm⁻¹ (53% In and 47% Te). The lowest vibration that adds 0.1 or more is at 64 cm⁻¹ (70% Ba, 17% Te and 14% In), and adds 0.25. The polar vibrations' mean frequency, weighted by what each adds and taken over inverse squares, is 111 cm⁻¹. That leaves out those under 64 cm⁻¹, which together add only 0.08.", "The lowest optical vibration's kinetic energy is 58% Ba and 42% Te, and the highest one's 71% In and 28% Te.", "The structure's symmetry forbids piezoelectricity."]}, "run_times": {"this_property": ["r²SCAN+rVV10 finite-difference Γ-point phonons with their ground state (14 atoms, 54 k-points): 2.0 min on 16 vCPUs (Intel Xeon).", "r²SCAN DFPT permittivity and Born charges with their ground state (14 atoms, 54 k-points, further k-points of its own for the field's response): 55 s on 16 vCPUs (AMD EPYC).", "Together these used 46 vCPU-minutes."]}}